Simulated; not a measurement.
{"material": "amorphous Ga₂O₃ on InGaAs₂", "family": "amorphous insulators on silicon, germanium and other cubic channels", "design": {"channel": "InGaAs2", "host": "Ga", "guest": null, "share": 0.2, "nitrogen": 0}, "what": "one periodic stack of amorphous Ga₂O₃ and InGaAs₂(001), with two interfaces", "formula": "Ga92In24As40O114", "method": "A stack is periodic, with two abrupt interfaces on InGaAs₂(001), and has no native oxide, interlayer, hydrogen or fixed charge. Both of the channel's faces end in Ga and In. The insulator has just enough extra anions to take the electrons of the faces' cut bonds. The channel is an unstrained, ordered cell of eight atoms, and not a random alloy. The insulator was melted and quenched between the faces by the learned potential PET-MAD, with every mass set to 25 u, under restraints that keep the channel whole, its back bonds free of anions, the anions apart and the film unpolarised. Then r²SCAN relaxed it for up to about eight steps at one k-point, with the channel's inner planes held, and lined up the two sides by the potentials at their atoms. The insulator's edges are medians over 6 cells of the glass alone, which PET-MAD quenched and r²SCAN relaxed. They are from PBE0 with 1/ε∞ of exact exchange, in one snapshot of PET-MAD's zero-point and 300 K vibrations. The channel's edges are HSE06's at r²SCAN's lattice, with the valence edge raised as spin–orbit coupling raises r²SCAN's. The code is our DFT code, but for the channel's lattice and spin–orbit shift and the glass's ε∞, which are VASP's.", "check_against_measurements": {"summary": "This method failed its check, against internal photoemission from one group on 12 channels and photoemission from seven groups on silicon. Between channels, a change in the insulator's conduction edge over the channel's valence edge was 0.68 eV off (root mean square), where 0.5 was allowed and predicting no change gives 0.70. A change of insulator was 0.69 eV off for electrons, against 0.64, and 0.87 for holes, against 0.92. Without silica, both were about twice as far off as predicting no change. Against internal photoemission, the conduction edges of insulators other than silica lay 0.5 eV too low on silicon, on average, and 0.5 eV too high on germanium. Barriers for holes were 0.7 eV too high on average, and Al₂O₃'s and HfO₂'s on silicon 0.9 to 2.3 eV too high. Nine of the alloy channels weren't compared, SiGe among them. The channel's gap, which the barrier for electrons subtracts, is unchecked, as are the density, the permittivity and the bonds.", "properties": {}}, "caveats": ["The potential feels no long-range field, and it sets where the ions near the interface end up, and so the interface's dipole. Melting eight pairs again in r²SCAN moved their mean barriers by up to 0.7 eV, and the standard errors leave that out.", "A stack has a gap if r²SCAN gives it over 0.3 eV at its one k-point. The others are averaged in, and the mean is unsound if they are the majority.", "By our own rule, a cell is partly crystallised if its cations' strongest Bragg peak is over half a perfect crystal's. Glassy ones have 0.15 to 0.4 of it, and some lie between.", "The hybrid's gaps of these glasses can miss those of real films by about 2 eV either way. Silica's is 9.9 eV against a measured 8.9 (Afanas'ev and Stesmans, 2000)."], "this_stack": {"electron_barrier_ev": 0.471, "hole_barrier_ev": 3.694, "r2scan_gap_at_one_k_point_ev": 0.929}, "mean_of_all_stacks": {"electron_barrier_ev": 0.755, "hole_barrier_ev": 3.411, "percent_with_a_gap": 100.0}, "partly_crystallised": false, "strongest_bragg_peak_of_the_cations": 0.378, "mean_atom_of_the_channel_faces": {"bonds_to_insulator_anions": 2.438, "bonds_to_insulator_cations": 0.438, "bonds_along_the_face": 0.0, "share_with_under_four_bonds": 0.0}, "largest_force_left_ev_angstrom": 0.025, "quench_ps": 14.7, "structure_from_learned_potential": {"lattice_angstrom": [[11.782, 0.0, 0.0], [0.0, 11.782, 0.0], [0.0, 0.0, 34.29]], "sites_fractional": [["Ga", 0.016, 0.0001, 0.4283], ["In", 0.2438, 0.2798, 0.4257], ["Ga", 0.9519, 0.5325, 0.434], ["In", 0.2633, 0.7682, 0.4331], ["Ga", 0.5379, 0.0331, 0.4319], ["In", 0.7722, 0.265, 0.4221], ["Ga", 0.4841, 0.4891, 0.4193], ["In", 0.7871, 0.7678, 0.4387], ["As", 0.0969, 0.3912, 0.3859], ["As", 0.3858, 0.1315, 0.3917], ["As", 0.1264, 0.8768, 0.3852], ["As", 0.3747, 0.6333, 0.385], ["As", 0.6148, 0.3706, 0.3825], ["As", 0.9056, 0.1307, 0.3849], ["As", 0.6202, 0.8709, 0.3938], ["As", 0.8778, 0.6451, 0.3817], ["Ga", 0.0098, 0.2562, 0.3418], ["In", 0.2577, 0.0069, 0.3441], ["Ga", 0.0071, 0.7571, 0.3419], ["In", 0.2441, 0.4983, 0.3434], ["Ga", 0.4982, 0.2466, 0.3429], ["In", 0.7524, 1.0, 0.3477], ["Ga", 0.5036, 0.7553, 0.3456], ["In", 0.7498, 0.5027, 0.3429], ["As", 0.1151, 0.125, 0.3006], ["As", 0.385, 0.375, 0.3006], ["As", 0.1151, 0.625, 0.3006], ["As", 0.385, 0.875, 0.3006], ["As", 0.6151, 0.125, 0.3006], ["As", 0.885, 0.375, 0.3006], ["As", 0.6151, 0.625, 0.3006], ["As", 0.885, 0.875, 0.3006], ["Ga", 0.0, 0.0, 0.2577], ["In", 0.25, 0.25, 0.2577], ["Ga", 0.0, 0.5, 0.2577], ["In", 0.25, 0.75, 0.2577], ["Ga", 0.5, 0.0, 0.2577], ["In", 0.75, 0.25, 0.2577], ["Ga", 0.5, 0.5, 0.2577], ["In", 0.75, 0.75, 0.2577], ["As", 0.1151, 0.375, 0.2147], ["As", 0.385, 0.125, 0.2147], ["As", 0.1151, 0.875, 0.2147], ["As", 0.385, 0.625, 0.2147], ["As", 0.6151, 0.375, 0.2147], ["As", 0.885, 0.125, 0.2147], ["As", 0.6151, 0.875, 0.2147], ["As", 0.885, 0.625, 0.2147], ["Ga", 0.0, 0.25, 0.1718], ["In", 0.25, 0.0, 0.1718], ["Ga", 0.0, 0.75, 0.1718], ["In", 0.25, 0.5, 0.1718], ["Ga", 0.5, 0.25, 0.1718], ["In", 0.75, 0.0, 0.1718], ["Ga", 0.5, 0.75, 0.1718], ["In", 0.75, 0.5, 0.1718], ["As", 0.1151, 0.125, 0.1288], ["As", 0.385, 0.375, 0.1288], ["As", 0.1151, 0.625, 0.1288], ["As", 0.385, 0.875, 0.1288], ["As", 0.6151, 0.125, 0.1288], ["As", 0.885, 0.375, 0.1288], ["As", 0.6151, 0.625, 0.1288], ["As", 0.885, 0.875, 0.1288], ["Ga", 0.0081, 0.9998, 0.0859], ["In", 0.2491, 0.2469, 0.0828], ["Ga", 0.9945, 0.5015, 0.0862], ["In", 0.25, 0.7537, 0.0856], ["Ga", 0.5009, 0.9984, 0.0852], ["In", 0.7453, 0.2537, 0.0839], ["Ga", 0.5034, 0.4985, 0.0874], ["In", 0.7542, 0.7422, 0.0848], ["As", 0.1114, 0.3853, 0.0432], ["As", 0.3867, 0.116, 0.039], ["As", 0.1422, 0.9001, 0.0424], ["As", 0.3856, 0.6191, 0.047], ["As", 0.6236, 0.3967, 0.0399], ["As", 0.8909, 0.1272, 0.0443], ["As", 0.6111, 0.8655, 0.043], ["As", 0.8868, 0.619, 0.0392], ["Ga", 0.9915, 0.2696, 0.0013], ["In", 0.3034, 0.9823, 0.9791], ["Ga", 0.0298, 0.7534, 0.012], ["In", 0.2439, 0.5148, 0.0006], ["Ga", 0.4719, 0.2892, 0.0094], ["In", 0.785, 0.9614, 0.0114], ["Ga", 0.4969, 0.7317, 0.0006], ["In", 0.7496, 0.5198, 0.9824], ["O", 0.6805, 0.3789, 0.8171], ["O", 0.9112, 0.049, 0.7142], ["Ga", 0.2527, 0.743, 0.9506], ["O", 0.9991, 0.886, 0.5283], ["O", 0.3759, 0.924, 0.6196], ["O", 0.0748, 0.522, 0.4692], ["Ga", 0.8022, 0.8215, 0.7883], ["Ga", 0.0573, 0.9233, 0.7993], ["O", 0.2085, 0.0176, 0.5379], ["O", 0.6364, 0.6373, 0.5294], ["Ga", 0.1715, 0.5302, 0.7603], ["Ga", 0.358, 0.6144, 0.8238], ["Ga", 0.2743, 0.0022, 0.5884], ["O", 0.134, 0.0425, 0.7809], ["Ga", 0.7679, 0.0762, 0.7414], ["O", 0.1318, 0.764, 0.4757], ["Ga", 0.7658, 0.521, 0.8096], ["Ga", 0.0266, 0.3438, 0.6637], ["O", 0.9233, 0.8466, 0.9876], ["Ga", 0.9151, 0.9384, 0.8647], ["Ga", 0.1063, 0.4052, 0.5056], ["Ga", 0.6834, 0.1342, 0.4934], ["Ga", 0.5926, 0.3589, 0.5545], ["O", 0.6415, 0.0518, 0.7073], ["Ga", 0.9113, 0.5883, 0.7488], ["Ga", 0.3576, 0.8944, 0.6745], ["Ga", 0.1635, 0.8971, 0.5045], ["Ga", 0.5085, 0.8555, 0.6031], ["Ga", 0.298, 0.4278, 0.6904], ["Ga", 0.6585, 0.7891, 0.5359], ["Ga", 0.3247, 0.2347, 0.5725], ["O", 0.0417, 0.189, 0.6507], ["Ga", 0.578, 0.734, 0.8386], ["O", 0.7826, 0.6154, 0.9264], ["O", 0.0799, 0.6244, 0.5466], ["O", 0.6638, 0.8486, 0.813], ["O", 0.1734, 0.2607, 0.556], ["Ga", 0.9867, 0.6444, 0.5903], ["O", 0.518, 0.5272, 0.8979], ["Ga", 0.0053, 0.9454, 0.5782], ["Ga", 0.8216, 0.3119, 0.9322], ["O", 0.7913, 0.8551, 0.6684], ["O", 0.437, 0.3353, 0.5857], ["O", 0.5348, 0.0354, 0.4877], ["Ga", 0.7933, 0.8561, 0.6141], ["O", 0.6843, 0.0924, 0.7886], ["O", 0.0089, 0.116, 0.5618], ["Ga", 0.6221, 0.6434, 0.9181], ["Ga", 0.8912, 0.3376, 0.7576], ["Ga", 0.1426, 0.5557, 0.8561], ["Ga", 0.8278, 0.3905, 0.498], ["Ga", 0.9547, 0.3681, 0.8476], ["O", 0.6436, 0.5871, 0.8347], ["O", 0.3905, 0.6545, 0.507], ["O", 0.5161, 0.8512, 0.5475], ["O", 0.7649, 0.2399, 0.7452], ["O", 0.9572, 0.7961, 0.6049], ["O", 0.8631, 0.5455, 0.5902], ["O", 0.5039, 0.8804, 0.6988], ["O", 0.9309, 0.2834, 0.8947], ["Ga", 0.4924, 0.0297, 0.7235], ["O", 0.2447, 0.4697, 0.5216], ["Ga", 0.5272, 0.5795, 0.4983], ["O", 0.2665, 0.8914, 0.7222], ["Ga", 0.2444, 0.0312, 0.7461], ["Ga", 0.0207, 0.1622, 0.9149], ["Ga", 0.5968, 0.2974, 0.9188], ["O", 0.6992, 0.4103, 0.9336], ["O", 0.2981, 0.3554, 0.9044], ["Ga", 0.1483, 0.7923, 0.7264], ["O", 0.1138, 0.3983, 0.8512], ["Ga", 0.9041, 0.8874, 0.7052], ["Ga", 0.7105, 0.5759, 0.5731], ["O", 0.4417, 0.7339, 0.8142], ["O", 0.6672, 0.1203, 0.4389], ["O", 0.3498, 0.2997, 0.6705], ["O", 0.3774, 0.8131, 0.9764], ["O", 0.4979, 0.2492, 0.7799], ["O", 0.5964, 0.4796, 0.5947], ["Ga", 0.0341, 0.6592, 0.4958], ["Ga", 0.387, 0.8096, 0.5182], ["Ga", 0.2173, 0.2822, 0.8624], ["Ga", 0.4359, 0.0421, 0.8927], ["O", 0.016, 0.3663, 0.6102], ["Ga", 0.1371, 0.1453, 0.5143], ["O", 0.2946, 0.4309, 0.7464], ["Ga", 0.4419, 0.4732, 0.6102], ["O", 0.4961, 0.2563, 0.9563], ["Ga", 0.2573, 0.6219, 0.5439], ["O", 0.0689, 0.1974, 0.9629], ["Ga", 0.2833, 0.1654, 0.6684], ["O", 0.5984, 0.6435, 0.972], ["Ga", 0.1909, 0.9898, 0.8822], ["Ga", 0.3645, 0.386, 0.4999], ["O", 0.2217, 0.8928, 0.9279], ["O", 0.7872, 0.2487, 0.4836], ["Ga", 0.87, 0.93, 0.5012], ["O", 0.5889, 0.7662, 0.8898], ["O", 0.4017, 0.0927, 0.5695], ["O", 0.0811, 0.9191, 0.8529], ["O", 0.9342, 0.627, 0.6985], ["O", 0.207, 0.5988, 0.8062], ["O", 0.9277, 0.2847, 0.8054], ["Ga", 0.8965, 0.8825, 0.9377], ["O", 0.0465, 0.8471, 0.6864], ["O", 0.7419, 0.8378, 0.4956], ["Ga", 0.0851, 0.2129, 0.5987], ["O", 0.0488, 0.6216, 0.8896], ["O", 0.3865, 0.5253, 0.6597], ["Ga", 0.8447, 0.1237, 0.5679], ["O", 0.5032, 0.435, 0.5168], ["O", 0.0263, 0.4881, 0.7628], ["O", 0.7182, 0.1926, 0.9256], ["O", 0.4323, 0.4744, 0.8164], ["O", 0.5421, 0.0119, 0.9266], ["O", 0.3937, 0.0505, 0.7655], ["O", 0.5271, 0.0724, 0.8458], ["O", 0.9739, 0.2952, 0.7123], ["Ga", 0.6579, 0.2547, 0.7858], ["O", 0.2587, 0.7721, 0.6579], ["O", 0.3701, 0.4016, 0.4464], ["O", 0.8616, 0.9899, 0.5968], ["O", 0.8965, 0.9167, 0.449], ["O", 0.7384, 0.4323, 0.5405], ["O", 0.3074, 0.2506, 0.8188], ["O", 0.1396, 0.4453, 0.6784], ["Ga", 0.367, 0.5051, 0.9088], ["O", 0.962, 0.3898, 0.5281], ["O", 0.8991, 0.9273, 0.8115], ["O", 0.8459, 0.4258, 0.4466], ["O", 0.3142, 0.5901, 0.9498], ["O", 0.2545, 0.7875, 0.5471], ["Ga", 0.3844, 0.3573, 0.7857], ["O", 0.1806, 0.6387, 0.7191], ["O", 0.8905, 0.8, 0.8921], ["O", 0.8759, 0.5084, 0.8504], ["O", 0.8064, 0.4721, 0.7589], ["Ga", 0.3387, 0.2574, 0.9447], ["O", 0.3314, 0.5782, 0.5897], ["O", 0.7613, 0.0061, 0.8701], ["O", 0.0934, 0.6444, 0.6313], ["O", 0.1414, 0.1526, 0.8804], ["O", 0.3225, 0.1059, 0.9322], ["O", 0.1405, 0.2697, 0.4792], ["O", 0.6369, 0.9247, 0.6224], ["O", 0.1349, 0.9352, 0.6085], ["O", 0.3224, 0.8834, 0.4764], ["Ga", 0.3522, 0.6672, 0.6349], ["Ga", 0.8966, 0.632, 0.8899], ["O", 0.9632, 0.0136, 0.9115], ["O", 0.8349, 0.671, 0.7872], ["O", 0.2901, 0.5883, 0.8724], ["O", 0.3245, 0.0235, 0.8561], ["O", 0.8052, 0.2587, 0.5862], ["O", 0.3288, 0.3477, 0.9894], ["Ga", 0.6587, 0.9988, 0.8302], ["O", 0.3553, 0.235, 0.513], ["O", 0.2395, 0.1487, 0.6156], ["O", 0.494, 0.7195, 0.6266], ["Ga", 0.1066, 0.8058, 0.6378], ["O", 0.8945, 0.6517, 0.4728], ["Ga", 0.0256, 0.1451, 0.7033], ["O", 0.5276, 0.3086, 0.8728], ["Ga", 0.4657, 0.1259, 0.5229], ["Ga", 0.413, 0.1269, 0.8134], ["Ga", 0.6455, 0.9165, 0.6768], ["O", 0.5981, 0.2114, 0.5335], ["Ga", 0.5624, 0.4462, 0.8491], ["O", 0.8798, 0.3597, 0.9785], ["Ga", 0.888, 0.3883, 0.5777], ["O", 0.3818, 0.0551, 0.685], ["O", 0.5753, 0.5778, 0.4493], ["Ga", 0.0734, 0.5892, 0.6815], ["O", 0.1386, 0.6816, 0.9815], ["O", 0.7885, 0.8983, 0.7421], ["Ga", 0.6896, 0.04, 0.917], ["O", 0.0447, 0.8065, 0.7646], ["O", 0.7342, 0.7454, 0.5814], ["O", 0.7625, 0.9512, 0.952], ["O", 0.7908, 0.0511, 0.5231], ["O", 0.0992, 0.032, 0.4741], ["O", 0.1807, 0.1318, 0.7091]]}, "structure_after_r2scan": {"lattice_angstrom": [[11.782, 0.0, 0.0], [0.0, 11.782, 0.0], [0.0, 0.0, 34.29]], "sites_fractional": [["Ga", 0.0096, 0.002, 0.4283], ["In", 0.2386, 0.278, 0.4231], ["Ga", 0.934, 0.5372, 0.4361], ["In", 0.2567, 0.7613, 0.4345], ["Ga", 0.5301, 0.0289, 0.4312], ["In", 0.7631, 0.26, 0.4227], ["Ga", 0.4749, 0.4822, 0.4202], ["In", 0.7798, 0.7718, 0.4379], ["As", 0.09, 0.3908, 0.3858], ["As", 0.3815, 0.1301, 0.3912], ["As", 0.1212, 0.8736, 0.3866], ["As", 0.371, 0.6305, 0.3858], ["As", 0.6089, 0.3681, 0.3831], ["As", 0.901, 0.1308, 0.385], ["As", 0.614, 0.8692, 0.3934], ["As", 0.8719, 0.646, 0.3817], ["Ga", 0.0078, 0.2547, 0.3415], ["In", 0.2538, 0.0031, 0.3445], ["Ga", 0.0056, 0.7546, 0.342], ["In", 0.241, 0.4954, 0.3436], ["Ga", 0.4953, 0.2444, 0.3425], ["In", 0.7496, 0.9981, 0.3475], ["Ga", 0.5004, 0.7516, 0.3452], ["In", 0.7461, 0.4992, 0.3433], ["As", 0.1151, 0.125, 0.3006], ["As", 0.385, 0.375, 0.3006], ["As", 0.1151, 0.625, 0.3006], ["As", 0.385, 0.875, 0.3006], ["As", 0.6151, 0.125, 0.3006], ["As", 0.885, 0.375, 0.3006], ["As", 0.6151, 0.625, 0.3006], ["As", 0.885, 0.875, 0.3006], ["Ga", 0.0, 0.0, 0.2577], ["In", 0.25, 0.25, 0.2577], ["Ga", 0.0, 0.5, 0.2577], ["In", 0.25, 0.75, 0.2577], ["Ga", 0.5, 0.0, 0.2577], ["In", 0.75, 0.25, 0.2577], ["Ga", 0.5, 0.5, 0.2577], ["In", 0.75, 0.75, 0.2577], ["As", 0.1151, 0.375, 0.2147], ["As", 0.385, 0.125, 0.2147], ["As", 0.1151, 0.875, 0.2147], ["As", 0.385, 0.625, 0.2147], ["As", 0.6151, 0.375, 0.2147], ["As", 0.885, 0.125, 0.2147], ["As", 0.6151, 0.875, 0.2147], ["As", 0.885, 0.625, 0.2147], ["Ga", 0.0, 0.25, 0.1718], ["In", 0.25, 0.0, 0.1718], ["Ga", 0.0, 0.75, 0.1718], ["In", 0.25, 0.5, 0.1718], ["Ga", 0.5, 0.25, 0.1718], ["In", 0.75, 0.0, 0.1718], ["Ga", 0.5, 0.75, 0.1718], ["In", 0.75, 0.5, 0.1718], ["As", 0.1151, 0.125, 0.1288], ["As", 0.385, 0.375, 0.1288], ["As", 0.1151, 0.625, 0.1288], ["As", 0.385, 0.875, 0.1288], ["As", 0.6151, 0.125, 0.1288], ["As", 0.885, 0.375, 0.1288], ["As", 0.6151, 0.625, 0.1288], ["As", 0.885, 0.875, 0.1288], ["Ga", 0.0074, 0.9997, 0.0862], ["In", 0.25, 0.2453, 0.0837], ["Ga", 0.9954, 0.4993, 0.0862], ["In", 0.2519, 0.7523, 0.0862], ["Ga", 0.5015, 0.997, 0.0857], ["In", 0.7466, 0.2517, 0.0844], ["Ga", 0.5045, 0.4974, 0.0874], ["In", 0.754, 0.7408, 0.0851], ["As", 0.11, 0.3787, 0.0437], ["As", 0.3835, 0.1119, 0.0403], ["As", 0.1412, 0.8965, 0.0428], ["As", 0.3834, 0.6149, 0.0474], ["As", 0.6225, 0.3913, 0.0404], ["As", 0.8884, 0.1228, 0.0443], ["As", 0.6076, 0.861, 0.0431], ["As", 0.8839, 0.6127, 0.0397], ["Ga", 0.9905, 0.2617, 0.002], ["In", 0.2946, 0.973, 0.982], ["Ga", 0.0283, 0.7461, 0.0143], ["In", 0.2405, 0.5096, 0.0017], ["Ga", 0.4694, 0.2832, 0.0111], ["In", 0.7835, 0.9546, 0.0125], ["Ga", 0.495, 0.725, 0.0008], ["In", 0.7474, 0.5052, 0.9838], ["O", 0.6686, 0.3528, 0.8183], ["O", 0.8988, 0.0262, 0.7133], ["Ga", 0.2501, 0.7348, 0.9523], ["O", 0.9874, 0.8807, 0.5284], ["O", 0.3672, 0.9072, 0.6217], ["O", 0.0601, 0.5232, 0.47], ["Ga", 0.7933, 0.7965, 0.7901], ["Ga", 0.0502, 0.8892, 0.8024], ["O", 0.1962, 0.0042, 0.5389], ["O", 0.617, 0.6214, 0.5309], ["Ga", 0.1617, 0.5034, 0.7602], ["Ga", 0.3495, 0.5893, 0.8235], ["Ga", 0.2618, 0.9706, 0.588], ["O", 0.1232, 0.0103, 0.7837], ["Ga", 0.7574, 0.0509, 0.7427], ["O", 0.1242, 0.7602, 0.478], ["Ga", 0.7552, 0.4942, 0.8111], ["Ga", 0.0181, 0.3201, 0.6653], ["O", 0.9221, 0.8401, 0.9898], ["Ga", 0.9079, 0.9181, 0.8668], ["Ga", 0.0897, 0.4037, 0.5037], ["Ga", 0.6722, 0.1256, 0.4936], ["Ga", 0.5805, 0.343, 0.5551], ["O", 0.6294, 0.0235, 0.7096], ["Ga", 0.9013, 0.5633, 0.7506], ["Ga", 0.3466, 0.8704, 0.6758], ["Ga", 0.1467, 0.9022, 0.5007], ["Ga", 0.4944, 0.8319, 0.6034], ["Ga", 0.2867, 0.4039, 0.6905], ["Ga", 0.6474, 0.7722, 0.5354], ["Ga", 0.3229, 0.2053, 0.5859], ["O", 0.0463, 0.1683, 0.6536], ["Ga", 0.5693, 0.7093, 0.8392], ["O", 0.7758, 0.5965, 0.927], ["O", 0.069, 0.6161, 0.5477], ["O", 0.6549, 0.8251, 0.8142], ["O", 0.1824, 0.2358, 0.5606], ["Ga", 0.9731, 0.6269, 0.5908], ["O", 0.5094, 0.5074, 0.8988], ["Ga", 0.9908, 0.9325, 0.5794], ["Ga", 0.8165, 0.2957, 0.9337], ["O", 0.7775, 0.8307, 0.6694], ["O", 0.4321, 0.3114, 0.5895], ["O", 0.5274, 0.0228, 0.487], ["Ga", 0.7792, 0.8341, 0.6148], ["O", 0.6755, 0.0658, 0.7901], ["O", 0.9905, 0.0981, 0.5695], ["Ga", 0.6147, 0.6234, 0.9194], ["Ga", 0.8806, 0.3126, 0.759], ["Ga", 0.1346, 0.5326, 0.8561], ["Ga", 0.8164, 0.3814, 0.4989], ["Ga", 0.9465, 0.345, 0.8489], ["O", 0.6325, 0.562, 0.8348], ["O", 0.3719, 0.6401, 0.5076], ["O", 0.5059, 0.8345, 0.5486], ["O", 0.7544, 0.2141, 0.7468], ["O", 0.9431, 0.7773, 0.6061], ["O", 0.8512, 0.5265, 0.5915], ["O", 0.4914, 0.8539, 0.7007], ["O", 0.9243, 0.2633, 0.8959], ["Ga", 0.4809, 0.001, 0.7265], ["O", 0.2289, 0.4551, 0.5229], ["Ga", 0.507, 0.5604, 0.5006], ["O", 0.2553, 0.8653, 0.7234], ["Ga", 0.2348, 0.0016, 0.7495], ["Ga", 0.0145, 0.1437, 0.9169], ["Ga", 0.5923, 0.279, 0.921], ["O", 0.6934, 0.393, 0.9346], ["O", 0.2907, 0.3388, 0.9057], ["Ga", 0.1376, 0.7658, 0.7277], ["O", 0.1056, 0.3755, 0.8521], ["Ga", 0.8909, 0.8649, 0.705], ["Ga", 0.6977, 0.5583, 0.5731], ["O", 0.4332, 0.7094, 0.8147], ["O", 0.658, 0.1161, 0.439], ["O", 0.3251, 0.2741, 0.6681], ["O", 0.3741, 0.8066, 0.9772], ["O", 0.4874, 0.2223, 0.7806], ["O", 0.585, 0.4629, 0.5957], ["Ga", 0.0223, 0.6598, 0.4977], ["Ga", 0.372, 0.7945, 0.5209], ["Ga", 0.2106, 0.262, 0.8648], ["Ga", 0.4284, 0.0297, 0.8955], ["O", 0.0042, 0.3404, 0.6118], ["Ga", 0.1776, 0.1471, 0.5106], ["O", 0.2844, 0.4026, 0.7465], ["Ga", 0.433, 0.454, 0.6113], ["O", 0.4932, 0.2404, 0.9589], ["Ga", 0.2479, 0.6055, 0.5461], ["O", 0.0662, 0.1849, 0.9639], ["Ga", 0.2663, 0.1359, 0.6722], ["O", 0.5917, 0.6299, 0.9728], ["Ga", 0.1831, 0.971, 0.8837], ["Ga", 0.3435, 0.3648, 0.5004], ["O", 0.2154, 0.881, 0.9291], ["O", 0.7764, 0.2406, 0.4842], ["Ga", 0.8563, 0.9253, 0.5025], ["O", 0.5833, 0.7444, 0.8899], ["O", 0.3911, 0.0715, 0.5687], ["O", 0.0741, 0.8957, 0.8555], ["O", 0.9227, 0.6001, 0.7001], ["O", 0.1993, 0.5718, 0.8058], ["O", 0.9182, 0.2609, 0.8068], ["Ga", 0.8902, 0.8654, 0.9398], ["O", 0.0339, 0.8213, 0.6883], ["O", 0.7308, 0.8302, 0.4967], ["Ga", 0.079, 0.1911, 0.5996], ["O", 0.04, 0.6003, 0.8886], ["O", 0.375, 0.5026, 0.6612], ["Ga", 0.8299, 0.1088, 0.5715], ["O", 0.4783, 0.4173, 0.5206], ["O", 0.0163, 0.4623, 0.7639], ["O", 0.7143, 0.1744, 0.9277], ["O", 0.4236, 0.4491, 0.8165], ["O", 0.5372, 0.9929, 0.9277], ["O", 0.3838, 0.0207, 0.7688], ["O", 0.5203, 0.0516, 0.8475], ["O", 0.9618, 0.2708, 0.7134], ["Ga", 0.6472, 0.2276, 0.7876], ["O", 0.2453, 0.7508, 0.6584], ["O", 0.3603, 0.3949, 0.4475], ["O", 0.842, 0.9686, 0.5975], ["O", 0.8903, 0.9192, 0.4506], ["O", 0.7225, 0.4196, 0.5403], ["O", 0.2987, 0.2272, 0.8207], ["O", 0.1278, 0.4231, 0.6797], ["Ga", 0.3581, 0.49, 0.9104], ["O", 0.9509, 0.3795, 0.5293], ["O", 0.8926, 0.8981, 0.8136], ["O", 0.8369, 0.4225, 0.4483], ["O", 0.3097, 0.5825, 0.9498], ["O", 0.258, 0.7679, 0.5566], ["Ga", 0.3745, 0.3308, 0.7867], ["O", 0.1703, 0.613, 0.7193], ["O", 0.8838, 0.7808, 0.8946], ["O", 0.8654, 0.4841, 0.8516], ["O", 0.7964, 0.4468, 0.7603], ["Ga", 0.3365, 0.2459, 0.9469], ["O", 0.3176, 0.5514, 0.5915], ["O", 0.7547, 0.9861, 0.8713], ["O", 0.0789, 0.6231, 0.6321], ["O", 0.1344, 0.1322, 0.8821], ["O", 0.3201, 0.0944, 0.9342], ["O", 0.1372, 0.2721, 0.479], ["O", 0.6224, 0.8995, 0.6239], ["O", 0.1207, 0.9132, 0.6094], ["O", 0.3112, 0.8742, 0.4799], ["Ga", 0.3369, 0.644, 0.6355], ["Ga", 0.8886, 0.6128, 0.8906], ["O", 0.9565, 0.9958, 0.9131], ["O", 0.8245, 0.6461, 0.7886], ["O", 0.2816, 0.5652, 0.872], ["O", 0.3181, 0.0058, 0.8582], ["O", 0.7877, 0.2467, 0.5872], ["O", 0.3292, 0.3445, 0.9895], ["Ga", 0.6496, 0.9745, 0.8324], ["O", 0.3352, 0.2038, 0.5032], ["O", 0.2329, 0.1128, 0.6194], ["O", 0.4785, 0.6974, 0.6279], ["Ga", 0.0925, 0.7846, 0.6385], ["O", 0.8833, 0.6558, 0.4742], ["Ga", 0.0154, 0.1221, 0.7051], ["O", 0.5192, 0.2855, 0.8753], ["Ga", 0.4508, 0.1091, 0.5217], ["Ga", 0.4019, 0.101, 0.8161], ["Ga", 0.6311, 0.8909, 0.6777], ["O", 0.5797, 0.1995, 0.5323], ["Ga", 0.5516, 0.4219, 0.8508], ["O", 0.8784, 0.3506, 0.9785], ["Ga", 0.8787, 0.3705, 0.5789], ["O", 0.3708, 0.0313, 0.6887], ["O", 0.5647, 0.5617, 0.4529], ["Ga", 0.0616, 0.5667, 0.682], ["O", 0.1362, 0.6739, 0.9832], ["O", 0.783, 0.8747, 0.7441], ["Ga", 0.6842, 0.0226, 0.9185], ["O", 0.0424, 0.7712, 0.7684], ["O", 0.7232, 0.7254, 0.5811], ["O", 0.756, 0.9339, 0.9535], ["O", 0.7781, 0.0451, 0.5249], ["O", 0.1057, 0.0348, 0.472], ["O", 0.1688, 0.104, 0.7137]]}, "definitions": "The barrier for holes is the channel's valence edge less the insulator's, and that for electrons is the insulator's conduction edge less the channel's. By our own rule, the glass's valence edge passes over one filled level for every 20 anions, which in oxides usually puts it 0.2 to 0.7 eV under the highest, and with nitrogen can put it further. Its conduction edge passes over up to as many empty levels that are spread over fewer than ten atoms.", "run_times": ["r²SCAN and HSE06 on the channel's crystal in our DFT code (8 atoms): 279 s on 16 vCPUs (AMD EPYC).", "melt, quench and vibrations of the glass with PET-MAD, 6 runs (125 atoms): 2,142 to 2,286 s each on 4 vCPUs (AMD EPYC).", "r²SCAN relaxation of the glass in our DFT code, 6 runs (125 atoms): 135 to 645 s each on 16 vCPUs (AMD EPYC, Intel Xeon).", "levels of the glass in our DFT code, once with HSE06 and twice with dielectric-dependent PBE0, 6 runs (125 atoms): 434 to 827 s each on 16 vCPUs (AMD EPYC).", "melt and quench of the insulator on the channel with PET-MAD, 10 runs (270 atoms): 715 to 1,886 s each on 16 vCPUs (AMD EPYC, Intel Xeon).", "r²SCAN relaxation of the stack in our DFT code, 10 runs (270 atoms): 262 to 925 s each on 16 vCPUs (AMD EPYC, Intel Xeon)."]}